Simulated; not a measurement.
{"material": "amorphous La₀.₅Ta₀.₅O₁.₂₂N₀.₅₂ on 3C-SiC", "family": "amorphous insulators on silicon, germanium and other cubic channels", "design": {"channel": "3C-SiC", "host": "Ta", "guest": "La", "share": 0.5, "nitrogen": 0.3}, "what": "one cell of amorphous La₀.₅Ta₀.₅O₁.₂₂N₀.₅₂", "formula": "La17Ta17N18O41", "method": "Quenched from the melt with the learned potential PET-MAD, which also gave the vibrations, and relaxed with its cell in r²SCAN (our DFT code). The gap with vibrations is from one snapshot, so its difference from the gap at rest is noisy. A gap is at Γ. It passes over one filled level for every 20 anions, and up to as many empty ones that are spread over fewer than ten atoms. The optical permittivity is from r²SCAN in VASP.", "check_against_measurements": {"summary": "This method failed its check, against internal photoemission from one group on 12 channels and photoemission from seven groups on silicon. Between channels, a change in the insulator's conduction edge over the channel's valence edge was 0.68 eV off (root mean square), where 0.5 was allowed and predicting no change gives 0.70. A change of insulator was 0.69 eV off for electrons, against 0.64, and 0.87 for holes, against 0.92. Without silica, both were about twice as far off as predicting no change. Against internal photoemission, the conduction edges of insulators other than silica lay 0.5 eV too low on silicon, on average, and 0.5 eV too high on germanium. Barriers for holes were 0.7 eV too high on average, and Al₂O₃'s and HfO₂'s on silicon 0.9 to 2.3 eV too high. Nine of the alloy channels weren't compared, SiGe among them. The channel's gap, which the barrier for electrons subtracts, is unchecked, as are the density, the permittivity and the bonds.", "properties": {}}, "caveats": ["By our own rule, a cell is partly crystallised if its cations' strongest Bragg peak is over half a perfect crystal's. Glassy ones have 0.15 to 0.4 of it, and some lie between.", "The hybrid's gaps of these glasses can miss those of real films by about 2 eV either way. Silica's is 9.9 eV against a measured 8.9 (Afanas'ev and Stesmans, 2000)."], "quench_ps": 14.1, "partly_crystallised": false, "density_g_cm3": 6.894, "optical_permittivity_zz": 4.685, "gap_ev": {"r2scan": 3.231, "hse06": 4.063, "dielectric_dependent_pbe0": 4.526, "dielectric_dependent_pbe0_with_vibrations": 4.362}, "cations": {"La": {"anions_around": 6.765, "median_bond_angstrom": 2.521}, "Ta": {"anions_around": 5.0, "median_bond_angstrom": 1.953}}, "largest_force_left_ev_angstrom": 0.023, "structure_from_learned_potential": {"lattice_angstrom": [[11.566, 0.0, 0.0], [0.0, 11.566, 0.0], [0.0, 0.0, 11.566]], "sites_fractional": [["O", 0.2306, 0.3032, 0.2756], ["La", 0.8916, 0.8194, 0.2475], ["N", 0.6715, 0.97, 0.8732], ["La", 0.0825, 0.3444, 0.9407], ["O", 0.4479, 0.3308, 0.0547], ["O", 0.933, 0.9275, 0.054], ["N", 0.8525, 0.5447, 0.6219], ["Ta", 0.5757, 0.7562, 0.1835], ["La", 0.0276, 0.0724, 0.1596], ["La", 0.9689, 0.7069, 0.5552], ["O", 0.5155, 0.527, 0.9085], ["O", 0.2095, 0.9948, 0.1006], ["O", 0.025, 0.2404, 0.764], ["La", 0.1928, 0.6513, 0.3402], ["O", 0.643, 0.6998, 0.0474], ["O", 0.8344, 0.7109, 0.4008], ["O", 0.225, 0.1819, 0.9343], ["Ta", 0.0724, 0.0913, 0.7183], ["N", 0.6097, 0.3476, 0.361], ["La", 0.7703, 0.2113, 0.8107], ["Ta", 0.1985, 0.5157, 0.6551], ["O", 0.6535, 0.1028, 0.4075], ["O", 0.9001, 0.2277, 0.9693], ["N", 0.0433, 0.1013, 0.5522], ["O", 0.5843, 0.5598, 0.5301], ["Ta", 0.7332, 0.2494, 0.3482], ["N", 0.1401, 0.5884, 0.523], ["N", 0.582, 0.6391, 0.2997], ["Ta", 0.3526, 0.8645, 0.5697], ["O", 0.9421, 0.7236, 0.7726], ["La", 0.36, 0.2591, 0.7616], ["La", 0.8081, 0.0451, 0.5411], ["La", 0.968, 0.3564, 0.5931], ["O", 0.2106, 0.358, 0.6156], ["O", 0.2761, 0.6659, 0.9579], ["N", 0.7013, 0.4384, 0.0647], ["O", 0.0679, 0.9633, 0.8244], ["Ta", 0.327, 0.0618, 0.9773], ["O", 0.4175, 0.1628, 0.3484], ["La", 0.1535, 0.8256, 0.974], ["O", 0.8795, 0.0583, 0.7303], ["N", 0.9279, 0.5404, 0.9765], ["La", 0.2273, 0.2073, 0.4746], ["O", 0.4339, 0.0691, 0.1078], ["O", 0.7443, 0.6169, 0.8553], ["Ta", 0.0047, 0.5778, 0.1276], ["O", 0.9412, 0.0005, 0.3404], ["O", 0.57, 0.335, 0.8025], ["N", 0.3801, 0.7431, 0.4592], ["La", 0.8728, 0.8991, 0.8578], ["N", 0.4544, 0.1026, 0.867], ["O", 0.4241, 0.2431, 0.5661], ["O", 0.8153, 0.4013, 0.7868], ["O", 0.2765, 0.4145, 0.8823], ["Ta", 0.5765, 0.3618, 0.9694], ["N", 0.603, 0.0827, 0.643], ["Ta", 0.5434, 0.9961, 0.7745], ["N", 0.3452, 0.5825, 0.7154], ["N", 0.9999, 0.276, 0.1534], ["O", 0.133, 0.4695, 0.1182], ["N", 0.0623, 0.5008, 0.7563], ["Ta", 0.0639, 0.962, 0.453], ["O", 0.0179, 0.5257, 0.2949], ["N", 0.0707, 0.7206, 0.1435], ["Ta", 0.4758, 0.6124, 0.4239], ["N", 0.6752, 0.2304, 0.9916], ["La", 0.6377, 0.5107, 0.717], ["Ta", 0.8134, 0.2874, 0.1012], ["N", 0.4126, 0.9908, 0.4896], ["La", 0.6325, 0.0476, 0.0687], ["O", 0.6737, 0.8798, 0.212], ["La", 0.3486, 0.9844, 0.2677], ["La", 0.7592, 0.5375, 0.3719], ["O", 0.4509, 0.8691, 0.7032], ["O", 0.824, 0.3708, 0.2631], ["Ta", 0.5125, 0.124, 0.4992], ["O", 0.1921, 0.8921, 0.5624], ["O", 0.0702, 0.8045, 0.3802], ["O", 0.3091, 0.9204, 0.9081], ["O", 0.8144, 0.2517, 0.4969], ["O", 0.2296, 0.1214, 0.6892], ["Ta", 0.906, 0.56, 0.7819], ["O", 0.1705, 0.0428, 0.3481], ["O", 0.9376, 0.8985, 0.5518], ["O", 0.4272, 0.8119, 0.1779], ["Ta", 0.3554, 0.5555, 0.8763], ["Ta", 0.0811, 0.3651, 0.2615], ["La", 0.4328, 0.34, 0.2567], ["O", 0.8365, 0.6266, 0.1684], ["O", 0.0514, 0.3163, 0.4151], ["O", 0.3647, 0.5129, 0.3623], ["N", 0.7637, 0.1632, 0.1947], ["Ta", 0.7643, 0.5805, 0.0177]]}, "structure_after_r2scan": {"lattice_angstrom": [[11.039, 0.158, -0.197], [0.158, 12.313, 0.046], [-0.197, 0.046, 11.25]], "sites_fractional": [["O", 0.2182, 0.3498, 0.3162], ["La", 0.8834, 0.8172, 0.2361], ["N", 0.6698, 0.9631, 0.8836], ["La", 0.0858, 0.3417, 0.9505], ["O", 0.4526, 0.3223, 0.0853], ["O", 0.8855, 0.9543, 0.0681], ["N", 0.846, 0.533, 0.6077], ["Ta", 0.5549, 0.7641, 0.143], ["La", 0.0194, 0.0796, 0.1572], ["La", 0.9644, 0.7033, 0.5504], ["O", 0.5308, 0.5214, 0.9545], ["O", 0.2198, 0.0003, 0.0935], ["O", 0.0242, 0.2257, 0.7694], ["La", 0.1874, 0.6503, 0.327], ["O", 0.6353, 0.71, 0.0111], ["O", 0.8317, 0.7081, 0.3887], ["O", 0.2344, 0.1914, 0.9454], ["Ta", 0.0745, 0.0818, 0.729], ["N", 0.624, 0.3631, 0.3786], ["La", 0.7747, 0.208, 0.812], ["Ta", 0.2064, 0.5071, 0.6483], ["O", 0.6479, 0.1219, 0.41], ["O", 0.9109, 0.2075, 0.9824], ["N", 0.0388, 0.0779, 0.5584], ["O", 0.5981, 0.5901, 0.5073], ["Ta", 0.7458, 0.2598, 0.3728], ["N", 0.1488, 0.5907, 0.5181], ["N", 0.5762, 0.6538, 0.2605], ["Ta", 0.3591, 0.8693, 0.5628], ["O", 0.9183, 0.7123, 0.7661], ["La", 0.3576, 0.2657, 0.7668], ["La", 0.8044, 0.0378, 0.5479], ["La", 0.967, 0.3556, 0.61], ["O", 0.2018, 0.3577, 0.6099], ["O", 0.2916, 0.6639, 0.9283], ["N", 0.7111, 0.4294, 0.0777], ["O", 0.0853, 0.9577, 0.8401], ["Ta", 0.3484, 0.0772, 0.9854], ["O", 0.3967, 0.1668, 0.3516], ["La", 0.215, 0.8304, 0.9817], ["O", 0.8823, 0.0486, 0.7449], ["N", 0.9067, 0.5377, 0.9614], ["La", 0.2134, 0.1948, 0.4761], ["O", 0.4533, 0.0703, 0.1236], ["O", 0.7164, 0.5797, 0.8259], ["Ta", 0.9933, 0.5855, 0.1081], ["O", 0.9292, 0.9879, 0.3351], ["O", 0.5605, 0.3428, 0.815], ["N", 0.3848, 0.7712, 0.4299], ["La", 0.8775, 0.8932, 0.8668], ["N", 0.4716, 0.125, 0.8781], ["O", 0.425, 0.2469, 0.568], ["O", 0.8277, 0.3837, 0.7746], ["O", 0.287, 0.4148, 0.9021], ["Ta", 0.5772, 0.3531, 0.988], ["N", 0.5951, 0.0709, 0.6522], ["Ta", 0.5289, 0.9946, 0.7938], ["N", 0.3747, 0.5389, 0.7108], ["N", 0.0155, 0.2815, 0.1524], ["O", 0.1194, 0.4753, 0.1151], ["N", 0.0692, 0.5042, 0.753], ["Ta", 0.0592, 0.9505, 0.4514], ["O", 0.9976, 0.536, 0.2871], ["N", 0.0625, 0.722, 0.116], ["Ta", 0.4822, 0.6425, 0.3988], ["N", 0.6853, 0.231, 0.0025], ["La", 0.6378, 0.4755, 0.6725], ["Ta", 0.8245, 0.2868, 0.1117], ["N", 0.4007, 0.0007, 0.4929], ["La", 0.6663, 0.0507, 0.0827], ["O", 0.6463, 0.8784, 0.1983], ["La", 0.3561, 0.9806, 0.2727], ["La", 0.7619, 0.5437, 0.3446], ["O", 0.4608, 0.8659, 0.7], ["O", 0.849, 0.3694, 0.2847], ["Ta", 0.5069, 0.1245, 0.5078], ["O", 0.1903, 0.8837, 0.5705], ["O", 0.0709, 0.8034, 0.3742], ["O", 0.3673, 0.9421, 0.9036], ["O", 0.8071, 0.2408, 0.535], ["O", 0.2353, 0.12, 0.696], ["Ta", 0.8993, 0.5592, 0.7743], ["O", 0.1636, 0.0336, 0.3448], ["O", 0.9278, 0.8876, 0.5487], ["O", 0.3916, 0.8105, 0.1362], ["Ta", 0.3725, 0.5412, 0.8794], ["Ta", 0.0529, 0.3773, 0.2786], ["La", 0.4247, 0.3466, 0.2847], ["O", 0.8192, 0.631, 0.1459], ["O", 0.0278, 0.2949, 0.4189], ["O", 0.3723, 0.5391, 0.3516], ["N", 0.7841, 0.1756, 0.218], ["Ta", 0.7308, 0.5691, 0.9989]]}, "run_times": ["r²SCAN and HSE06 on the channel's crystal in our DFT code (8 atoms): 9 s on 16 vCPUs (AMD EPYC).", "melt, quench and vibrations of the glass with PET-MAD, 6 runs (93 atoms): 2,244 to 2,349 s each on 4 vCPUs (AMD EPYC).", "r²SCAN relaxation of the glass in our DFT code, 6 runs (93 atoms): 164 to 508 s each on 16 vCPUs (AMD EPYC, Intel Xeon).", "levels of the glass in our DFT code, once with HSE06 and twice with dielectric-dependent PBE0, 6 runs (93 atoms): 208 to 1,402 s each on 16 vCPUs (AMD EPYC, Intel Xeon).", "melt and quench of the insulator on the channel with PET-MAD, 10 runs (224 atoms): 873 to 1,614 s each on 16 vCPUs (AMD EPYC).", "r²SCAN relaxation of the stack in our DFT code, 10 runs (224 atoms): 116 to 473 s each on 16 vCPUs (AMD EPYC, Intel Xeon)."]}